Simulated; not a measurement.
{"formula": "K2ZnSnBr6", "space_group": "R3", "property": "band gap", "method": {"name": "HSE06, without phonons or spin–orbit coupling, but for the values that name the coupling", "program": "dft", "known_error": "In our tests on 31 oxides and halides of Zn, Cd, Ga, In, Ge, Sn or Sb, HSE06's gap was nearly always narrower than the measured one, by 0.55 eV on average."}, "notes": ["HSE06's band edges were sought on its k-mesh, at points where the ground state's bands lie at or near their edges, and where its own levels pointed to a narrower gap. So a place that symmetry doesn't fix is usually taken from those bands, and is only rough.", "The change that spin–orbit coupling makes to the gap is from HSE06 made self-consistent with it.", "Coordinates of k are in the reciprocal axes of the conventional cell."], "caution": "The crystal's structure or ground state is in some doubt; see the notes after the results.", "structure": {"cell": {"a": 7.672, "c": 20.865}, "sites": [["K", "3a", 0, 0, 0], ["K", "3a", 0, 0, 0.4889], ["Zn", "3a", 0, 0, 0.2415], ["Sn", "3a", 0, 0, 0.7767], ["Br", "9b", 0.0591, 0.3446, 0.8902], ["Br", "9b", 0.0698, 0.7382, 0.3773]], "relaxed_in": "r²SCAN+rVV10", "starting_structure": "a calculated one from the Alexandria database"}, "values": {"band_gap_eV": 3.46, "gap_type": "indirect", "valence_top_at": "near k = (0.12, 0.23, 1.49)", "conduction_bottom_at": "zone-boundary point k = (0, 0, 1.5)", "least_direct_gap_eV": 3.5, "least_direct_gap_at": "zone-boundary point k = (0, 0, 1.5)", "band_gap_with_spin_orbit_eV": 3.42, "least_direct_gap_with_spin_orbit_eV": 3.46}, "ground_state": {"method": "r²SCAN+rVV10", "program": "dft", "energy_above_hull_meV_per_atom": 81, "band_gap_eV": 2.94, "band_gap_with_spin_orbit_eV": 2.9, "magnetic_order": "none"}, "notes_on_the_results": {"notes": ["At their nearest, the two edges' k-points lie 0.29 Å⁻¹ apart.", "The remaining notes are on the crystal's structure and ground state.", "The crystal's relaxation moved far from the starting structure."]}, "run_times": {"this_property": ["HSE06 single point with band energies, 2 runs (10 atoms): 20 s (16 k-points, bands at 2 k-points) and 45 s (3×3×3 k-mesh, bands at 6 k-points) on 16 vCPUs (Intel Xeon).", "HSE06+SOC single point with band energies (10 atoms, 16 k-points, bands at 2 k-points): 3.0 min on 16 vCPUs (AMD EPYC).", "Together these used 65 vCPU-minutes."]}}